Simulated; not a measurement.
{"material": "amorphous Ta₅₉Al₄₁ oxide", "family": "optical oxide films and glasses", "design": {"base": "Ta", "second": "Al", "second_percent": 41, "third": null, "third_percent": 0, "fourth": null, "fourth_percent": 0}, "nominal_atomic_percent": {"Al": 13.27, "O": 67.64, "Ta": 19.09}, "method": "The learned potential PET-MAD-S 1.6 cooled 6 melts of about 99 atoms (starting temperature 3800 to 4400 K) at 85 to 97 K/ps, with its pressure corrected to DFT's, to 45% of their starting temperature, and then to 300 K in a few ps. r²SCAN+rVV10 then relaxed each glass's atoms and volume at 0 K. Springs kept the hot anions from pairing. So fast a quench leaves more disorder than a real glass has, and the composition may really crystallise or unmix. VASP then calculated the cells in r²SCAN+rVV10 at one k-point, without spin. A cell counts as relaxed if no force is over 0.15 eV/Å. A learned potential proposes how the ions follow a strain or a field, and directions in which it slides are pinned. That can leave one cell's modulus a fifth too high. The moduli are Voigt's averages, an upper bound. Neighbours are counted within 1.32 times the cation's usual distance to its three nearest anions, and their means are over the cations. The mean bond length averages each kind of bond's median. The formation energy is from the elements' crystals and molecules, whose runs had their own cutoff and k-meshes, with no correction. The electrons' responses are plain r²SCAN's. The spectrum is of independent electrons on a finer mesh, with the empty bands raised by HSE06's shift. Tauc's line is fitted where α is 30,000 to 200,000 per cm, and no gap is given where it ends well below the cells' lowest transitions. The index is at 633 nm, from ε∞ in a finite field, with that spectrum's dispersion.", "check_against_measurements": {"summary": "Against measurements on dense films and bulk glasses of oxides and oxynitrides, this method's mean error, and its root-mean-square error in a change, were: density 1% low and 5% (45 cases); Young's modulus 18% low and 21% (29 cases); index 1% high and 3% (34 cases); dielectric constant κ 3% low and 37% (76 cases); Tauc gap 13% low and 23% (31 cases, and 1 with no value). Over amorphous materials of all sorts, they were 1% high and 2% for 50 bond lengths, and 1% high and 13% for 53 coordination numbers. No formation energy or thermal conductivity was compared.", "properties": {"density": {"bar": "met", "least_change_taken_as_resolved": "12%"}, "Young's modulus": {"bar": "missed, with an error in a change of 21% (23% among films), against a bar of 11% and 64% for predicting no change", "least_change_taken_as_resolved": "26%"}, "refractive index": {"bar": "missed, with an error in a change of 4.1% among films, against a bar of 3.5% and 19% for predicting no change", "least_change_taken_as_resolved": "7%"}, "dielectric constant κ": {"bar": "missed, with an error in a change of 37% (45% among films), against a bar of 15% and 90% for predicting no change", "least_change_taken_as_resolved": "57%"}, "Tauc gap": {"bar": "missed, with an error in a change of 23%, against a bar of 9% and 39% for predicting no change", "least_change_taken_as_resolved": "26%"}, "mean bond length": {"bar": "missed, with an error in a change of 2.7% among films, against a bar of 2% and 22% for predicting no change", "least_change_taken_as_resolved": "4%"}, "mean coordination number": {"bar": "missed, with an error in a change of 13% (15% among films), against a bar of 10% and 69% for predicting no change", "least_change_taken_as_resolved": "17%"}}}, "density_g_per_cm3": {"mean": 6.261, "standard_error": 0.08, "cells": 6}, "youngs_modulus_gpa": {"mean": 100.313, "standard_error": 8.32, "cells": 6}, "refractive_index": {"mean": 1.925, "standard_error": 0.015, "cells": 4}, "static_dielectric_constant": {"mean": 12.141, "standard_error": 0.504, "cells": 4}, "tauc_gap_ev": {"mean": 4.892, "standard_error": 0.059, "cells": 4}, "mean_coordination": {"mean": 5.234, "standard_error": 0.046, "cells": 6}, "mean_bond_length_angstrom": {"mean": 1.91, "standard_error": 0.005, "cells": 6}, "formation_energy_ev_per_atom": {"mean": -3.077, "standard_error": 0.007, "cells": 6}, "reuss_lower_bound_on_youngs_modulus_gpa": 85.606, "neighbours": {"Al": {"O": {"number": 4.595, "median_distance_angstrom": 1.802}}, "O": {"Al": {"number": 0.905, "median_distance_angstrom": 1.802}, "Ta": {"number": 1.601, "median_distance_angstrom": 1.971}}, "Ta": {"O": {"number": 5.681, "median_distance_angstrom": 1.971}}}, "spectrum": {"note": "Near and below the gap it includes the defect states that so fast a quench leaves.", "photon_energy_ev": [3.9, 4.4, 4.9, 5.4, 5.9, 6.4, 6.9, 7.4, 7.9], "epsilon_2": [0.0, 0.001, 0.041, 0.392, 1.393, 2.796, 3.853, 4.233, 4.083]}, "notes_on_the_results": {"remarks": ["HSE06's highest filled and lowest empty levels at Γ, which may be a defect's, lie 4.86, 4.49, 4.75, 4.74 eV apart in the cells. It puts the six levels on each side of the gap 1.11 eV further apart, on average, than r²SCAN does.", "Tauc's line is fitted to the cells' mean r²SCAN spectrum of independent electrons, raised by that much, where α is 30,000 to 200,000 cm⁻¹. α first reaches 10,000 cm⁻¹ at 5.05 eV and 100,000 cm⁻¹ at 5.70 eV.", "The cells' own indices are 1.885, 1.957, 1.921, 1.938, and those cells' mean density is 6.241 g/cm³."]}, "run_times": ["melt and quench on the learned potential PET-MAD-S 1.6 (with VASP's single points, to correct its pressure), 6 runs (98 to 99 atoms): 3,895 to 5,531 s each on 4 vCPUs (Intel Xeon).", "r²SCAN+rVV10 relaxation in VASP, 6 runs (98 to 99 atoms): 377 to 1,329 s each on 16 vCPUs (AMD EPYC, Intel Xeon).", "r²SCAN response to a field in VASP, 4 runs (99 atoms): 1,752 to 2,695 s each on 16 vCPUs (AMD EPYC).", "r²SCAN+rVV10 force constants in VASP, 4 runs (99 atoms): 688 to 1,130 s each on 16 vCPUs (AMD EPYC).", "r²SCAN+rVV10 elastic constants in VASP, 6 runs (98 to 99 atoms): 780 to 1,832 s each on 16 vCPUs (AMD EPYC, Intel Xeon).", "HSE06 levels in VASP, 4 runs (99 atoms): 171 to 232 s each on 16 vCPUs (AMD EPYC, Intel Xeon).", "r²SCAN optical spectrum in VASP, 4 runs (99 atoms): 556 to 743 s each on 16 vCPUs (AMD EPYC, Intel Xeon).", "r²SCAN response to a field in VASP (again, by damped steps, as the Born charges had missed their sum rule) (99 atoms): 4,012 s on 16 vCPUs (AMD EPYC)."]}